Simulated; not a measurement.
{"formula": "Y2Pd3Al5", "space_group": "Cmc2_1", "property": "orbital make-up of the electronic states", "method": {"name": "r²SCAN, with Löwdin's projections of the states", "program": "our DFT code", "known_error": "In our tests on 61 crystals, our DFT code and VASP agreed within 0.05 eV on a centre and 1 point on a share nine times in ten, but another choice of orbitals often changes a share by 10 to 60% of itself, and typically moves a centre by 0.1 eV, or by 0.3 for an early metal's d and 0.7 for a metal's p."}, "notes": ["Our DFT code projects the states on free atoms' orbitals, made orthogonal by Löwdin's method, and our own script averages over energy, so counts and shares are approximate.", "A shell's centre is the mean energy of the middle 80% of its filled states, over all its element's atoms, and its marks are the means around their 10% and 90% points. Its count includes its share of the bonds, so a formally empty shell has one too.", "Energies are from the Fermi level, and states are counted down to −12 eV, or −17 for Y 4d and Al 3p. A shell may have gaps between its marks, so its centre is a mean and needn't be a level. Weight in a distant band can pull a mark far out, and the centre too.", "Densities of states are of both spins, and are converged to about 5%, except beside narrow peaks and in dips. Those at the Fermi level are averaged over about 0.1 eV, so beside a steep edge they take in its tail.", "The rest of the states lies in shells that aren't named, such as most elements' outer s, or in no orbital, as between the atoms. Most metals' empty p shells aren't projected on, so their neighbours' counts and shares take in part of that weight.", "The d shell of Y is wide enough to take in part of the neighbours' states, so its weight in the filled states and at the Fermi level can be too high."], "values": {"filled_shells": {"Y 4d": {"electrons_per_atom": 2.2, "centre_eV": -2.41, "lower_mark_eV": -6.0, "upper_mark_eV": -0.3}, "Pd 4d": {"electrons_per_atom": 9.3, "centre_eV": -3.89, "lower_mark_eV": -5.1, "upper_mark_eV": -2.5}, "Al 3p": {"electrons_per_atom": 2.2, "centre_eV": -2.96, "lower_mark_eV": -6.5, "upper_mark_eV": -0.5}}, "states_at_the_fermi_level_per_eV_per_atom": 0.39, "mean_states_per_eV_per_atom_in_ranges_from_the_fermi_level": {"−1.5 to 0 eV": 0.5, "−0.3 to 0 eV": 0.45, "0 to 0.3 eV": 0.41, "0 to 1.5 eV": 0.32}, "shares_at_the_fermi_level_percent": {"Al 3p": 43, "Y 4d": 33, "Pd 4d": 11, "the rest": 12}, "states_at_the_fermi_level_per_eV_per_atom_of_its_element": {"Y 4d": 0.66, "Pd 4d": 0.14, "Al 3p": 0.34}}, "structure": {"cell": {"a": 4.324, "b": 25.05, "c": 6.688}, "sites": [["Y", "4a", 0, 0.0183, 0], ["Y", "4a", 0, 0.3254, 0.0356], ["Pd", "4a", 0, 0.108, 0.7442], ["Pd", "4a", 0, 0.2729, 0.5523], ["Pd", "4a", 0, 0.4489, 0.7846], ["Al", "4a", 0, 0.1016, 0.3516], ["Al", "4a", 0, 0.2069, 0.8493], ["Al", "4a", 0, 0.2112, 0.2489], ["Al", "4a", 0, 0.373, 0.5098], ["Al", "4a", 0, 0.4452, 0.1766]], "relaxed_in": "r²SCAN", "starting_structure": "a calculated one from the Alexandria database"}, "ground_state": {"method": "r²SCAN", "program": "our DFT code", "energy_above_hull_meV_per_atom": 60, "magnetic_order": "none"}, "notes_on_the_results": {"notes": ["Within 1.5 eV of the Fermi level the density of states, per eV and atom and averaged over about 0.1 eV, is highest (0.54) at −0.40 eV. Within 1.5 eV of the Fermi level it is lowest (0.19) at +1.45 eV.", "The remaining notes are on the crystal's structure and ground state.", "Another structure of this formula, one from Alexandria in space group Ibam, lies 17 meV per atom below the crystal."]}, "run_times": {"this_property": ["Our DFT code, r²SCAN single point with density of states (20 atoms, 384 k-points, 2,560-point k-mesh for the density of states): 6.4 min on 16 vCPUs (Intel Xeon)."]}}